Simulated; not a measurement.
{"formula": "Li2SnS3", "space_group": "C2/c", "property": "large polarons", "method": {"name": "r²SCAN, by Fröhlich's model and Feynman's solution of it, from the band masses, the Born charges and the vibrations at Γ", "program": "dft", "known_error": "In our tests on six simple semiconductors and halides, the electrons' coupling lay within 20% of the value that follows from measurements in five (listed by Devreese, arXiv:cond-mat/0004497) and was half of it in CuCl (whose measured phonon we took from memory), and holes, edges of d or f bands and compounds of Pb, Bi or Po weren't tested."}, "notes": ["Spin–orbit coupling is left out. Where an edge is made of the levels of Sn, other than s levels, it can change that carrier's mass severalfold, and the other values change with the mass.", "Masses are in electron masses, at the polar phonons' energy from each band edge, and α is the Fröhlich coupling. The model leaves out short-range forces, which can trap a carrier whatever its α.", "Here k is in the reciprocal vectors of the cell that is given.", "The remaining notes are on the crystal's structure and ground state.", "The crystal lies 8 meV per atom above another structure of this formula, one built by analogy with a form of Li₂SnSe₃, in space group Cc.", "A real form can lie above another if it is made at high pressure or temperature. DFT can also misrank two forms, as r²SCAN puts rutile above anatase, and hcp Co above bcc.", "The gap in r²SCAN is typically 20 to 30% too narrow, by our tests."], "caution": "Some of these results are doubtful; see the notes after them.", "structure": {"cell": {"a": 6.42, "b": 11.128, "c": 12.447, "beta": 99.88}, "sites": [["Li", "4c", 0.25, 0.25, 0], ["Li", "4e", 0, 0.5827, 0.25], ["Li", "8f", 0.2432, 0.0852, 0.5], ["Sn", "4e", 0, 0.2501, 0.25], ["Sn", "4e", 0, 0.9165, 0.25], ["S", "8f", 0.1119, 0.0828, 0.1306], ["S", "8f", 0.1346, 0.4079, 0.1287], ["S", "8f", 0.1351, 0.2424, 0.6305]], "relaxed_in": "r²SCAN", "starting_structure": "a measured one from the Crystallography Open Database"}, "values": {"electron_frohlich_coupling": 2.18, "electron_polaron_binding_meV": 95, "electron_polaron_mass_m_e": 1.6, "hole_frohlich_coupling": null, "hole_polaron_binding_meV": null, "hole_polaron_mass_m_e": null, "mean_longitudinal_polar_phonon_meV": 43}, "ground_state": {"method": "r²SCAN", "program": "dft", "energy_above_hull_meV_per_atom": 8, "magnetic_order": "none"}, "notes_on_the_results": {"notes": ["ε∞ is 6.05 and ε₀ is 21.1, and 1/ε∞ − 1/ε₀, as a mean over directions, is 0.118. The longitudinal polar modes that screen most lie between 38 and 47 meV.", "Electrons, at the zone-boundary point k = (0, 1, 0): the conductivity mass is 0.96, and α uses ⟨√m⟩² = 1.1. Summed over the polar modes, α is 2.18, and with a mean phonon of 43 meV the length √(ħ/2mω) is 9.2 Å. The polaron is bound by 95.4 meV, and its mass is 1.6. With the band's anisotropy, the coupling is taken to add to the polaron's mass as α = 2.50 would in a round band. By direction and band, the masses run from about 0.56 to 2.5 or more, so one mass stands for them only roughly. Another valley at a point near k = (0.43, 0.71, −0.26), 0.14 eV further from the gap, is left out.", "Holes, at a point near k = (0.14, 0.43, −0.3): the conductivity mass is 0.74, and α uses ⟨√m⟩² = 0.95. Summed over the polar modes, α is 2.07, and with a mean phonon of 43 meV the length √(ħ/2mω) is 9.7 Å. The polaron is bound by 91.0 meV, and its mass is 1.3. With the band's anisotropy, the coupling is taken to add to the polaron's mass as α = 2.71 would in a round band. By direction and band, the masses run from about 0.33 to 2.2 or more, so one mass stands for them only roughly. None of these numbers for the holes counts as a value, since in r²SCAN another valley at a point near k = (0.28, 0, 0.14), or a flat stretch of the band, lies within 0.05 eV of their edge, and the model leaves that out."]}, "run_times": {"this_property": ["r²SCAN DFPT Γ-point phonons, permittivity and Born charges with their ground state (24 atoms, 40 k-points, further k-points of its own for the field's response): 80 s on 16 vCPUs (AMD EPYC).", "r²SCAN single point with band energies, 7 runs (24 atoms, 24 k-points): from 8 s (bands at 26 k-points) to 37 s (bands at 393 k-points) on 16 vCPUs (AMD EPYC), summing to 1.8 min.", "r²SCAN single point with band energies, 2 runs (24 atoms, 24 k-points): 12 s (bands at 1 k-point) and 13 s (bands at 8 k-points) on 4 vCPUs (AMD EPYC).", "Together these used 52 vCPU-minutes."]}}